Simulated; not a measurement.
{"formula": "Ge2Sb2Te5", "space_group": "P-3m1", "property": "a calculation that gave no result", "of": {"calculation": "band gap's change with temperature"}, "method": {"name": "the non-adiabatic theory of Allen, Heine and Cardona, with r²SCAN's electrons and harmonic phonons from displaced atoms in a supercell", "program": "VASP 6.6.1, and our DFT code for the ground state and the response to a field"}, "notes": ["Those differ slightly, which adds to the error of any difference between the runs, and can by itself fail a check.", "The remaining notes are on the crystal's structure and ground state.", "A crystal with this formula and space group has been made, but this one began from another, predicted structure, and needn't have the same arrangement of atoms.", "Without spin–orbit coupling, a narrow gap in r²SCAN+rVV10 of a compound of Sb, Te, Hg or Tl can be too wide as well as too narrow.", "With spin–orbit coupling a gap in r²SCAN+rVV10 is usually too narrow, so it needn't be nearer the real one than the gap without."], "caution": "Some of these results are doubtful; see the notes after them.", "structure": {"cell": {"a": 4.246, "c": 17.214}, "sites": [["Ge", "2d", "1/3", "2/3", 0.0993], ["Sb", "2c", 0, 0, 0.3134], ["Te", "1a", 0, 0, 0], ["Te", "2d", "1/3", "2/3", 0.4126], ["Te", "2d", "1/3", "2/3", 0.8038]], "relaxed_in": "r²SCAN+rVV10", "starting_structure": "a calculated one from the Materials Project"}, "ground_state": {"method": "r²SCAN+rVV10", "program": "our DFT code", "energy_above_hull_meV_per_atom": 17, "magnetic_order": "none"}, "notes_on_the_results": {"notes": ["In r²SCAN it has an imaginary phonon, of 7i meV, at Γ, so there are no harmonic vibrations to average over. So soft a mode depends on the functional and the meshes, and needn't mean that the crystal distorts.", "The vibrations are calculated without rVV10, in the cell that was relaxed with it, so this may come from the calculation and not from the crystal.", "The gap is narrower than any on which the supercell's one wave vector has been tested, so that may screen the vibrations wrongly."]}, "run_times": {"this_calculation": ["Our DFT code, r²SCAN single point (9 atoms, 225 k-points): 14 s on 4 vCPUs (AMD EPYC).", "Our DFT code, r²SCAN DFPT permittivity and Born charges with their ground state (9 atoms, 225 k-points, 1,024-point k-mesh for the field's response in a reduced basis): 6.1 min on 16 vCPUs (AMD EPYC).", "Our DFT code, r²SCAN DFPT permittivity and Born charges with their ground state (9 atoms, 784 k-points, 1,936-point k-mesh for the density and further k-points of its own for the field's response): 2.5 min on 16 vCPUs (AMD EPYC).", "The learned potential PET-OMAD, relaxation, and quasi-harmonic phonons in supercells (9-atom unit cell): 1.8 min on 4 vCPUs (AMD EPYC).", "The learned potential PET-MAD, relaxation, and quasi-harmonic phonons in supercells (9-atom unit cell): 2.2 min on 4 vCPUs (AMD EPYC)."]}}